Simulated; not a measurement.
{"formula": "Hf7TiO16", "space_group": "P1", "property": "infrared spectrum", "method": {"name": "r²SCAN, from the harmonic vibrations at Γ and the Born charges", "program": "dft", "known_error": "In our tests of r²SCAN on 200 measured infrared and Raman lines of 41 crystals, half of the frequencies were within 1.6% and nine in ten within 7%, soft ones worst, but no intensity was compared with a measurement."}, "notes": ["By symmetry, the optical modes are 69A, seen in both Raman and infrared spectra.", "The lines are at their harmonic, transverse frequencies. Stability away from Γ wasn't calculated. Intensities are areas, averaged over directions and for a mole of the formula as it's written. A relative one has the largest as 100. Only the main shares of the kinetic energy are given.", "The values leave out spin–orbit coupling.", "The remaining notes are on the crystal's structure and ground state.", "In a wide-gap oxide of Ti, V, Nb, Ta, Mo or W, the gap in r²SCAN is typically 0 to 15% below the measured edge of absorption, by our tests."], "caution": "Some of these results are doubtful; see the notes after them.", "structure": {"cell": {"a": 7.06, "b": 7.124, "c": 7.235, "alpha": 118.87, "beta": 119.17, "gamma": 90.49}, "sites": [["Hf", "1a", 0, 0, 0], ["Hf", "1a", 0.0075, 0.5163, 0.0634], ["Hf", "1a", 0.0269, 0.5351, 0.5632], ["Hf", "1a", 0.4781, 0.4805, 0.4979], ["Hf", "1a", 0.4913, 0.5043, 0.9958], ["Hf", "1a", 0.5164, 0.0303, 0.5565], ["Hf", "1a", 0.9709, 0.9864, 0.4948], ["Ti", "1a", 0.5167, 0.0335, 0.071], ["O", "1a", 0.0901, 0.3517, 0.2545], ["O", "1a", 0.1578, 0.5201, 0.8902], ["O", "1a", 0.1704, 0.915, 0.8098], ["O", "1a", 0.2937, 0.1664, 0.6597], ["O", "1a", 0.3516, 0.706, 0.3921], ["O", "1a", 0.3646, 0.1249, 0.3001], ["O", "1a", 0.3793, 0.6273, 0.7487], ["O", "1a", 0.4819, 0.3355, 0.1593], ["O", "1a", 0.5891, 0.8594, 0.2433], ["O", "1a", 0.6491, 0.0246, 0.9026], ["O", "1a", 0.6568, 0.4096, 0.7998], ["O", "1a", 0.8001, 0.6686, 0.6678], ["O", "1a", 0.8363, 0.2129, 0.3938], ["O", "1a", 0.8638, 0.6293, 0.3029], ["O", "1a", 0.8755, 0.1294, 0.7555], ["O", "1a", 0.9851, 0.8443, 0.1669]], "relaxed_in": "r²SCAN", "starting_structure": "an ordered model of a disordered alloy, made by putting other elements into a structure from the Materials Project or the Crystallography Open Database and relaxing it with the learned potential PET-OMat"}, "values": {"infrared_active_lines": 69, "strongest_line_cm-1": 260, "its_intensity_km_per_mol": 2398, "total_intensity_km_per_mol": 26737, "highest_polar_longitudinal_frequency_cm-1": 801, "lines": [{"frequency_cm-1": 96, "symmetry": "A", "relative_intensity": 0, "raman_active": true, "kinetic_energy": "Hf 95%"}, {"frequency_cm-1": 102, "symmetry": "A", "relative_intensity": 1, "raman_active": true, "kinetic_energy": "Hf 93%"}, {"frequency_cm-1": 104, "symmetry": "A", "relative_intensity": 0, "raman_active": true, "kinetic_energy": "Hf 96%"}, {"frequency_cm-1": 105, "symmetry": "A", "relative_intensity": 0, "raman_active": true, "kinetic_energy": "Hf 85%"}, {"frequency_cm-1": 108, "symmetry": "A", "relative_intensity": 6, "raman_active": true, "kinetic_energy": "Hf 82%, O 18%"}, {"frequency_cm-1": 116, "symmetry": "A", "relative_intensity": 0, "raman_active": true, "kinetic_energy": "Hf 96%"}, {"frequency_cm-1": 118, "symmetry": "A", "relative_intensity": 7, "raman_active": true, "kinetic_energy": "Hf 76%, O 24%"}, {"frequency_cm-1": 120, "symmetry": "A", "relative_intensity": 3, "raman_active": true, "kinetic_energy": "Hf 86%"}, {"frequency_cm-1": 122, "symmetry": "A", "relative_intensity": 2, "raman_active": true, "kinetic_energy": "Hf 89%"}, {"frequency_cm-1": 124, "symmetry": "A", "relative_intensity": 4, "raman_active": true, "kinetic_energy": "Hf 87%"}, {"frequency_cm-1": 131, "symmetry": "A", "relative_intensity": 0, "raman_active": true, "kinetic_energy": "Hf 96%"}, {"frequency_cm-1": 141, "symmetry": "A", "relative_intensity": 5, "raman_active": true, "kinetic_energy": "Hf 94%"}, {"frequency_cm-1": 150, "symmetry": "A", "relative_intensity": 31, "raman_active": true, "kinetic_energy": "Hf 48%, O 44%"}, {"frequency_cm-1": 153, "symmetry": "A", "relative_intensity": 6, "raman_active": true, "kinetic_energy": "Hf 73%"}, {"frequency_cm-1": 169, "symmetry": "A", "relative_intensity": 0, "raman_active": true, "kinetic_energy": "Hf 79%"}, {"frequency_cm-1": 203, "symmetry": "A", "relative_intensity": 63, "raman_active": true, "kinetic_energy": "O 66%, Hf 32%"}, {"frequency_cm-1": 223, "symmetry": "A", "relative_intensity": 9, "raman_active": true, "kinetic_energy": "Hf 74%, O 25%"}, {"frequency_cm-1": 227, "symmetry": "A", "relative_intensity": 3, "raman_active": true, "kinetic_energy": "Hf 73%, O 24%"}, {"frequency_cm-1": 230, "symmetry": "A", "relative_intensity": 17, "raman_active": true, "kinetic_energy": "Hf 75%, O 23%"}, {"frequency_cm-1": 235, "symmetry": "A", "relative_intensity": 26, "raman_active": true, "kinetic_energy": "Hf 54%, O 38%"}, {"frequency_cm-1": 245, "symmetry": "A", "relative_intensity": 19, "raman_active": true, "kinetic_energy": "Hf 43%, O 43%"}, {"frequency_cm-1": 260, "symmetry": "A", "relative_intensity": 100, "raman_active": true, "kinetic_energy": "O 71%, Hf 25%"}, {"frequency_cm-1": 268, "symmetry": "A", "relative_intensity": 16, "raman_active": true, "kinetic_energy": "O 75%, Hf 20%"}, {"frequency_cm-1": 276, "symmetry": "A", "relative_intensity": 5, "raman_active": true, "kinetic_energy": "O 64%, Ti 21%"}, {"frequency_cm-1": 284, "symmetry": "A", "relative_intensity": 38, "raman_active": true, "kinetic_energy": "O 78%"}, {"frequency_cm-1": 294, "symmetry": "A", "relative_intensity": 7, "raman_active": true, "kinetic_energy": "O 82%"}, {"frequency_cm-1": 296, "symmetry": "A", "relative_intensity": 1, "raman_active": true, "kinetic_energy": "O 88%"}, {"frequency_cm-1": 305, "symmetry": "A", "relative_intensity": 40, "raman_active": true, "kinetic_energy": "O 83%"}, {"frequency_cm-1": 308, "symmetry": "A", "relative_intensity": 39, "raman_active": true, "kinetic_energy": "O 72%, Ti 16%"}, {"frequency_cm-1": 315, "symmetry": "A", "relative_intensity": 6, "raman_active": true, "kinetic_energy": "O 83%"}, {"frequency_cm-1": 328, "symmetry": "A", "relative_intensity": 5, "raman_active": true, "kinetic_energy": "O 71%, Hf 16%"}, {"frequency_cm-1": 336, "symmetry": "A", "relative_intensity": 9, "raman_active": true, "kinetic_energy": "O 91%"}, {"frequency_cm-1": 339, "symmetry": "A", "relative_intensity": 75, "raman_active": true, "kinetic_energy": "O 65%, Ti 20%"}, {"frequency_cm-1": 366, "symmetry": "A", "relative_intensity": 6, "raman_active": true, "kinetic_energy": "O 91%"}, {"frequency_cm-1": 373, "symmetry": "A", "relative_intensity": 24, "raman_active": true, "kinetic_energy": "O 92%"}, {"frequency_cm-1": 380, "symmetry": "A", "relative_intensity": 18, "raman_active": true, "kinetic_energy": "O 93%"}, {"frequency_cm-1": 382, "symmetry": "A", "relative_intensity": 82, "raman_active": true, "kinetic_energy": "O 92%"}, {"frequency_cm-1": 385, "symmetry": "A", "relative_intensity": 44, "raman_active": true, "kinetic_energy": "O 94%"}, {"frequency_cm-1": 396, "symmetry": "A", "relative_intensity": 47, "raman_active": true, "kinetic_energy": "O 90%"}, {"frequency_cm-1": 400, "symmetry": "A", "relative_intensity": 71, "raman_active": true, "kinetic_energy": "O 96%"}, {"frequency_cm-1": 419, "symmetry": "A", "relative_intensity": 63, "raman_active": true, "kinetic_energy": "O 91%"}, {"frequency_cm-1": 451, "symmetry": "A", "relative_intensity": 54, "raman_active": true, "kinetic_energy": "O 97%"}, {"frequency_cm-1": 462, "symmetry": "A", "relative_intensity": 0, "raman_active": true, "kinetic_energy": "O 97%"}, {"frequency_cm-1": 470, "symmetry": "A", "relative_intensity": 13, "raman_active": true, "kinetic_energy": "O 95%"}, {"frequency_cm-1": 472, "symmetry": "A", "relative_intensity": 6, "raman_active": true, "kinetic_energy": "O 97%"}, {"frequency_cm-1": 475, "symmetry": "A", "relative_intensity": 12, "raman_active": true, "kinetic_energy": "O 92%"}, {"frequency_cm-1": 487, "symmetry": "A", "relative_intensity": 8, "raman_active": true, "kinetic_energy": "O 99%"}, {"frequency_cm-1": 494, "symmetry": "A", "relative_intensity": 9, "raman_active": true, "kinetic_energy": "O 98%"}, {"frequency_cm-1": 502, "symmetry": "A", "relative_intensity": 1, "raman_active": true, "kinetic_energy": "O 96%"}, {"frequency_cm-1": 508, "symmetry": "A", "relative_intensity": 0, "raman_active": true, "kinetic_energy": "O 96%"}, {"frequency_cm-1": 511, "symmetry": "A", "relative_intensity": 25, "raman_active": true, "kinetic_energy": "O 95%"}, {"frequency_cm-1": 522, "symmetry": "A", "relative_intensity": 0, "raman_active": true, "kinetic_energy": "O 95%"}, {"frequency_cm-1": 534, "symmetry": "A", "relative_intensity": 22, "raman_active": true, "kinetic_energy": "O 98%"}, {"frequency_cm-1": 538, "symmetry": "A", "relative_intensity": 4, "raman_active": true, "kinetic_energy": "O 96%"}, {"frequency_cm-1": 547, "symmetry": "A", "relative_intensity": 4, "raman_active": true, "kinetic_energy": "O 96%"}, {"frequency_cm-1": 560, "symmetry": "A", "relative_intensity": 0, "raman_active": true, "kinetic_energy": "O 98%"}, {"frequency_cm-1": 563, "symmetry": "A", "relative_intensity": 3, "raman_active": true, "kinetic_energy": "O 97%"}, {"frequency_cm-1": 564, "symmetry": "A", "relative_intensity": 2, "raman_active": true, "kinetic_energy": "O 97%"}, {"frequency_cm-1": 589, "symmetry": "A", "relative_intensity": 4, "raman_active": true, "kinetic_energy": "O 99%"}, {"frequency_cm-1": 601, "symmetry": "A", "relative_intensity": 6, "raman_active": true, "kinetic_energy": "O 99%"}, {"frequency_cm-1": 646, "symmetry": "A", "relative_intensity": 9, "raman_active": true, "kinetic_energy": "O 98%"}, {"frequency_cm-1": 661, "symmetry": "A", "relative_intensity": 0, "raman_active": true, "kinetic_energy": "O 99%"}, {"frequency_cm-1": 677, "symmetry": "A", "relative_intensity": 2, "raman_active": true, "kinetic_energy": "O 99%"}, {"frequency_cm-1": 696, "symmetry": "A", "relative_intensity": 0, "raman_active": true, "kinetic_energy": "O 99%"}, {"frequency_cm-1": 705, "symmetry": "A", "relative_intensity": 0, "raman_active": true, "kinetic_energy": "O 99%"}, {"frequency_cm-1": 706, "symmetry": "A", "relative_intensity": 1, "raman_active": true, "kinetic_energy": "O 99%"}, {"frequency_cm-1": 716, "symmetry": "A", "relative_intensity": 2, "raman_active": true, "kinetic_energy": "O 98%"}, {"frequency_cm-1": 719, "symmetry": "A", "relative_intensity": 2, "raman_active": true, "kinetic_energy": "O 98%"}, {"frequency_cm-1": 752, "symmetry": "A", "relative_intensity": 23, "raman_active": true, "kinetic_energy": "O 99%"}]}, "ground_state": {"method": "r²SCAN", "program": "dft", "energy_above_hull_meV_per_atom": 38, "magnetic_order": "none"}, "notes_on_the_results": {"notes": ["The second strongest line, at 382 cm⁻¹, is 82% as strong as the strongest, so a small error could make them change places.", "The Born charges, as means over directions and each element's atoms, are 5.26 for Hf, 5.22 for Ti and −2.63 for O."]}, "run_times": {"this_property": ["r²SCAN DFPT Γ-point phonons, permittivity and Born charges with their ground state (24 atoms, 48 k-points, 48-point k-mesh for the density and further k-points of its own for the field's response): 3.3 min on 16 vCPUs (AMD EPYC)."]}}